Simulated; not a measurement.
{"formula": "C8H10CuN8O6", "space_group": "P-1", "property": "band gap", "method": {"name": "HSE06, without phonons or spin–orbit coupling", "program": "dft", "known_error": "In our tests on nine magnetic oxides of copper, HSE06's gap was always wider than the measured one, by 1.4 eV on average."}, "notes": ["The least direct gap is taken within one spin.", "Excitations within a partly filled d shell can absorb light far below this gap.", "Coordinates of k are in the reciprocal axes of the conventional cell.", "The remaining notes are on the crystal's structure and ground state.", "r²SCAN+rVV10 can choose the wrong magnetic order, or give one to a crystal that really has none."], "caution": "The crystal's structure or ground state is in some doubt; see the notes after the results.", "structure": {"cell": {"a": 5.621, "b": 7.015, "c": 8.804, "alpha": 80.41, "beta": 82.1, "gamma": 69.49}, "sites": [["Cu", "1a", 0, 0, 0], ["C", "2i", -0.0059, 0.6737, 0.6453], ["C", "2i", 0.0503, 0.2374, 0.2205], ["C", "2i", 0.1723, 0.7212, 0.5344], ["C", "2i", 0.2374, 0.9318, 0.6849], ["O", "2i", 0.1152, 0.7134, 0.1067], ["O", "2i", 0.4504, 0.8072, 0.0541], ["O", "2i", 0.4797, 0.505, 0.1791], ["N", "2i", 0.0675, 0.8913, 0.8001], ["N", "2i", 0.2924, 0.8472, 0.552], ["N", "2i", 0.3565, 0.6716, 0.1137], ["N", "2i", 0.3556, 0.0607, 0.7004], ["H", "2i", 0.1048, 0.428, 0.3689], ["H", "2i", 0.1828, 0.2686, 0.1261], ["H", "2i", 0.2227, 0.6554, 0.4261], ["H", "2i", 0.3372, 0.1204, 0.7998], ["H", "2i", 0.4823, 0.09, 0.6116]], "relaxed_in": "r²SCAN+rVV10", "starting_structure": "a measured one from the Crystallography Open Database"}, "values": {"band_gap_eV": 3.28, "gap_type": "indirect, but nearly direct", "valence_top_at": "zone-boundary point k = (0, 0, 0.5)", "conduction_bottom_at": "zone-boundary point k = (0.5, 0.5, 0)", "least_direct_gap_eV": 3.29, "least_direct_gap_at": "zone-boundary point k = (0, 0, 0.5)", "sizes_of_the_largest_moments_within_atomic_spheres_μB": {"Cu": 0.72}}, "ground_state": {"method": "r²SCAN+rVV10", "program": "dft", "energy_above_hull_meV_per_atom": 399, "band_gap_eV": 1.71, "magnetic_order": "ferromagnetic", "kind_of_order_is_decided_in_this_method": false}, "notes_on_the_results": {"notes": ["Both edges belong to the minority spin.", "The remaining notes are on the crystal's structure and ground state.", "The magnetic order is undecided, since the lowest states are too close to rank with confidence."]}, "run_times": {"this_property": ["HSE06 single point with band energies (33 atoms, 24 k-points, bands at 6 k-points, spin-polarised): 43 s on 16 vCPUs (AMD EPYC)."]}}